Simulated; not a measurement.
{"formula": "CaCu3Mn4O12", "space_group": "Im-3", "property": "magnetic ground state among collinear orders", "method": {"name": "r²SCAN+U (U = 3 eV on Cu and 1.7 eV on Mn)", "program": "dft", "known_error": "On oxides and halides with a U in our tests, it told rightly whether a magnet has a net moment or is an antiferromagnet in 158 of 184, missed measured ordered moments by 0.3 μB on average, and gave an order to 10 of 11 that really have none. Its competing phases and elements may have used any of our builds. Put on one zero, their energies agreed within 0.13 meV per atom in nine of ten, but about one magnetic run in fifty ended in another state."}, "notes": ["The moments are spins alone, and a site's is that within a sphere whose radius is about 0.4 of its atom's shortest bond.", "In our tests on ten oxides and oxychlorides of divalent Cu, the gap in r²SCAN with a U missed measured ones by 0.4 eV on average, and was from 1.0 too narrow to 0.4 too wide.", "Where Cu is beyond divalent, the gap and the moments can be false: r²SCAN with a U gave both to LaCuO₃, whose films are paramagnetic metals (Wang et al., arXiv:2504.07369, 2025)."], "caution": "Some of these results are doubtful; see the notes after them.", "values": {"magnetic_order": "ferrimagnetic", "kind_of_order_is_decided_in_this_method": true, "net_moment_μB_per_formula_unit": 9.0, "magnetisation_T": 0.56, "site_moments_μB": {"Cu": -0.67, "Mn": 2.58, "O": -0.06}, "list_of_orders": [{"order": "the ground state's order (spins opposed in all of the Cu–Mn pairs at 3.13 Å and none of the Mn–Mn pairs at 3.61 Å)", "energy_meV_per_magnetic_atom": -64}, {"order": "spins opposed in 3/4 of the Cu–Mn pairs at 3.13 Å and half of the Mn–Mn pairs at 3.61 Å", "energy_meV_per_magnetic_atom": -51}, {"order": "spins opposed in half of the Cu–Mn pairs at 3.13 Å and all of the Mn–Mn pairs at 3.61 Å", "energy_meV_per_magnetic_atom": -36}, {"order": "parallel spins", "energy_meV_per_magnetic_atom": 0}]}, "structure": {"cell": {"a": 7.205}, "sites": [["Ca", "2a", 0, 0, 0], ["Cu", "6b", 0, 0.5, 0.5], ["Mn", "8c", 0.25, 0.25, 0.25], ["O", "24g", 0, 0.1826, 0.3012]], "relaxed_in": "r²SCAN+U (U = 3 eV on Cu and 1.7 eV on Mn)", "starting_structure": "a calculated one from the Materials Project"}, "measured": ["The measured magnetic order is ferrimagnetic, from the total magnetisation, on a nearly stoichiometric sample (quoted by Weht and Pickett, arXiv:cond-mat/0011316, 2000).", "A real order can be non-collinear, or repeat over a longer distance than any of the few arrangements that are calculated."], "ground_state": {"method": "r²SCAN+U", "program": "dft", "energy_above_hull_meV_per_atom": 0}, "notes_on_the_results": {"notes": ["By their coarse meshes of k-points, the list's energies can be several meV off.", "The crystal's relaxation began in space group C2/m with 20 atoms in the primitive cell, and ended within 0.03 Å of the higher symmetry of space group Im-3.", "Spins are opposed in all of the Cu–Mn pairs at 3.12 Å and in none of the Cu–Cu pairs at 3.60 Å. The pairs that O bridges at over 140° are Mn–O–Mn at 3.60 Å (143°), all parallel.", "This is the lowest state found from 12 collinear starts. The list's distances and energies, per Cu or Mn atom, are from rougher runs with fewer k-points, on the structure relaxed from parallel spins. With the two compared states relaxed and with the full k-points, this state lies 66 meV per Cu or Mn atom below parallel spins. The list leaves out further states, from −36 up.", "The electrons with a U may settle in several states, and this is the lowest that a search found in this cell."]}}